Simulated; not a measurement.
{"formula": "HfMn2Pt9", "space_group": "P4/mmm", "property": "magnetocrystalline anisotropy and orbital moments", "method": {"name": "r²SCAN with spin–orbit coupling, in the projected form, by second variation, summed by tetrahedra", "program": "dft", "known_error": "On 20 ferromagnetic metals in our tests, given their measured structures and orders, it had the measured easy direction for 16 and the anisotropy constant within a factor of two for 10, but another order can reverse its sign. r²SCAN has no unique form for spins that can tilt. On 60 random magnets with small cells, in the DFT code but with smearing, older PAW data and coarser k-meshes, the spin–orbit part in its multicollinear form, which we trust less, differed from the projected form's by a median of 21%, and had the other sign for 6. In the projected form, second variation came within 10% of self-consistent runs for 56 of the 58 of those that had both."}, "notes": ["The anisotropy is for 0 K, and includes the dipolar energy. We haven't tested the orbital moments against measurements.", "An element's sites are numbered as they come in the structure.", "The remaining notes are on the crystal's structure and ground state.", "r²SCAN can give a metal moments that are too large, or that the real one lacks, and can choose the wrong order."], "caution": "Some of these results are doubtful; see the notes after them.", "structure": {"cell": {"a": 3.948, "c": 11.817}, "sites": [["Hf", "1a", 0, 0, 0], ["Mn", "2g", 0, 0, 0.3385], ["Pt", "1c", 0.5, 0.5, 0], ["Pt", "2e", 0, 0.5, 0.5], ["Pt", "2h", 0.5, 0.5, 0.3348], ["Pt", "4i", 0, 0.5, 0.17]], "relaxed_in": "r²SCAN", "starting_structure": "a calculated one from the Alexandria database"}, "values": {"anisotropy_constant_MJ_per_m3": 0.46, "anisotropy_energy_meV_per_magnetic_atom": 0.26, "easy_axis": "c", "direction_is_clear_of_the_k_point_error": false, "spin_magnetisation_T": 0.6, "orbital_moments_μB": {"spins along c": {"Hf": 0.004, "Mn": 0.025, "Pt1": 0.012, "Pt2": 0.017, "Pt3": 0.024, "Pt4": 0.013}, "spins along a": {"Hf": 0.009, "Mn": 0.025, "Pt1": 0.009, "Pt2": 0.021, "Pt3": 0.01, "Pt4": 0.011}}}, "ground_state": {"method": "r²SCAN", "program": "dft", "energy_above_hull_meV_per_atom": 8, "magnetic_order": "ferromagnetic"}, "notes_on_the_results": {"notes": ["Spin–orbit coupling is added to the collinear state by second variation. In r²SCAN the spin moments within atomic spheres are Mn 4.11, Pt1 0.04, Pt2 0.25, Pt3 0.21, Pt4 0.12 μB.", "The easy axis comes out as c. Spins at right angles to it, along a, cost 0.264 meV per magnetic atom more, so K = 0.46 MJ/m³, to within about 0.32 from the k-points and how they are summed. K is too near its error, so which direction is easier isn't settled.", "In meV per magnetic atom, the energy along a less that along c is made of −0.068 from spin–orbit coupling in second variation with smearing, +0.371 from removing the smearing and −0.039 from the dipolar fields between the atoms (without a sample's shape). Half the change in each element's spin–orbit energy is Hf +0.077, Mn +0.111, Pt −0.408. That splits what two elements cause together equally between them, and would add up to the first part if second order were exact. Here the shares add up to −0.220, which is far from it, so they are at best a rough guide to which element causes the anisotropy.", "Orbital moments are means over a site's atoms, projected on orthogonalised (Löwdin) atomic orbitals, in second variation, and positive where parallel to the atom's spin.", "The anisotropy field 2|K|/M would be 1.92 T and the hardness 1.26, but no field, magnetic hardness or energy product is given as a value, since K's sign isn't settled.", "The elements' parts add up to far more than the first part, as second order isn't enough, so second variation may be far off a self-consistent result.", "The dipolar part is summed over the spin density of the run without spin–orbit coupling. It leaves out each atom's field on itself, taking an atom to be all the points that lie nearest to it.", "In its projected form, r²SCAN sees the spin density only along the direction that is being tested, so a tilt of the spins away from that direction has no exchange field.", "By the DFT code's own check, second variation's spin–orbit part may be off even in sign, through terms of higher order in the coupling or too coarse a k-mesh.", "The finest k-mesh has 5,400 points. The directions' energies are summed on it by tetrahedra, which have no smearing but converge more slowly with the k-mesh. The density, the spin and orbital moments and the elements' shares have a Gaussian smearing of 0.1 eV. The PAW data and the cutoff, of 627 eV, are the defaults of the DFT code."]}, "run_times": {"this_property": ["r²SCAN single point (12 atoms, 200 k-points, spin-polarised): 95 s on 4 vCPUs (Intel Xeon).", "NumPy and SciPy, dipolar sum over the spin density: 19 s on 4 vCPUs (Intel Xeon).", "r²SCAN single point with force-theorem magnetic anisotropy, continued from the converged state, 2 runs (12 atoms, 200 k-points, spin-polarised): 13 min (1,600-point k-mesh for the non-self-consistent bands) and 29 min (5,400-point k-mesh for the non-self-consistent bands) on 4 vCPUs (Intel Xeon).", "Together these used 2.9 vCPU-hours."]}}